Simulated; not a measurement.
{"material": "amorphous Sn₄₄In₂₉Zn₁₇W₁₀ oxide", "nominal_atomic_percent": {"In": 10.41, "O": 64.09, "Sn": 15.8, "W": 3.59, "Zn": 6.1}, "how_its_cells_were_made": "The learned potential PET-MAD-S 1.6 cooled 6 melts of about 100 atoms (starting temperature 3400 to 4000 K) at 74 to 89 K/ps, with its pressure corrected to DFT's, to 45% of their starting temperature, and then to 300 K in a few ps. VASP, in r²SCAN+rVV10 without spin, then relaxed each glass's atoms and volume at 0 K. Springs kept the hot anions from pairing. So fast a quench leaves more disorder than a real glass has, and the composition may really crystallise or unmix.", "cells": 6, "density": {"method": "The volume that VASP's r²SCAN+rVV10 gave after the learned potential's quench.", "known_error": "It was 4% from the measured density (root mean square) in 45 oxide glasses and dense films.", "g_per_cm3": 6.63}, "thermal_conductivity": {"method": "Calculated by the harmonic theory of Allen and Feldman, in r²SCAN+rVV10 without spin, by our plane-wave PAW DFT code. That relaxed each cell's atoms again at its volume, to 0.003 eV/Å, and found its force constants by perturbation theory, at 500 eV and Γ. They were interpolated to 4×4×4 wavevectors, with the long-ranged forces of the Born charges. A mode's diffusivity sums its couplings to the others by the heat flux, and we gave that sum's delta function a Gaussian's standard deviation of 1 to 1.1 meV, which is four spacings of the lower half of the modes. The modes have Bose–Einstein statistics, and the structure is frozen at every temperature. Anharmonicity, the long free paths of sound waves, any electrons' heat and a film's interfaces are left out.", "known_error": "It usually reads low, and it failed its check on films. For about 55 bulk oxide glasses at room temperature, it gave a median 0.8 of the measured value, and 0.65 to 1.1 for eight in ten. About a quarter of those were measured as diffusivities, which we multiplied by our own heat capacities. For 19 oxide and nitride films the median was 0.8 too, but that range was 0.5 to 1.6, and it predicted the changes between one laboratory's films no better than assuming none. In–Zn and In–Ga–Zn oxides read 0.45 to 0.75, and no oxide of Hf or Zr could be checked. Other temperatures are nearly unchecked, and the cold values can be much lower still, as Si₃N₄'s was at 100 K.", "numerical_tests": "In tests on three to fourteen oxide cells each, other k-points, a higher cutoff or HSE06 moved the value at 300 K by under 2%. Twice the atoms moved Al₂O₃'s by 2%, and SiO₂'s by −1 ± 8%. VASP's force constants, with our own sum, agreed within 3% in two cells.", "at_300_k_w_per_m_k": 0.743, "its_standard_error_over_the_cells": 0.02, "by_cell_at_300_k_w_per_m_k": {"1": 0.717, "2": 0.681, "3": 0.785, "4": 0.813, "5": 0.757, "6": 0.704}, "thermal_diffusivity_at_300_k_mm2_per_s": 0.303, "by_temperature_w_per_m_k": {"100 K": 0.418, "150 K": 0.548, "200 K": 0.637, "250 K": 0.699, "300 K": 0.743, "400 K": 0.797, "500 K": 0.826, "600 K": 0.844}}, "minimum_thermal_conductivity": {"method": "Cahill and Pohl's formula, for comparison, with the speeds of sound from Voigt's averages of VASP's r²SCAN+rVV10 elastic constants. For those a learned potential proposed how the ions follow a strain.", "known_error": "For about 75 oxides and nitrides, the value at 300 K was a median 1.0 times the measured one, and 0.7 to 1.6 for eight in ten. Such cells' Young's moduli average about a fifth under the measured ones, so the speeds are probably a tenth low.", "longitudinal_and_transverse_speeds_km_per_s": [4.64, 2.44], "at_300_k_w_per_m_k": 0.87, "at_high_temperature_w_per_m_k": 0.96}, "thermodynamics": {"method": "Our harmonic sums over the same r²SCAN+rVV10 modes of our DFT code, at constant volume.", "known_error": "They weren't checked against measurements. They leave out anharmonicity, expansion, the glass transition and the configurational entropy.", "heat_capacity_j_per_g_k": {"100 K": 0.165, "150 K": 0.239, "200 K": 0.296, "250 K": 0.339, "300 K": 0.37, "400 K": 0.41, "500 K": 0.433, "600 K": 0.447}, "vibrational_entropy_at_300_k_j_per_k_and_mole_of_atoms": 21.2, "zero_point_energy_mev_per_atom": 66.1}, "vibrations": {"method": "Our sums over the same harmonic r²SCAN+rVV10 modes and Allen–Feldman diffusivities of our DFT code, with the cells pooled. A participation ratio is 1 where all atoms share a mode's energy equally.", "known_error": "They weren't checked against measurements. In four cells of various glasses, VASP's wavenumbers agreed within about 5 cm⁻¹ (root mean square). So small a cell describes the lowest band poorly, and overstates a localised mode's participation ratio.", "columns": ["per cent of the modes", "their mean diffusivity in mm²/s", "per cent of the conductivity at 300 K", "their mean participation ratio at Γ", "per cent of the infrared intensity at Γ, by the Born charges of every cell"], "by_wavenumber_per_cm": {"0 to 50": [2.1, 0.761, 6.9, 0.18, 0.2], "50 to 100": [8.8, 0.456, 17.2, 0.27, 1.2], "100 to 150": [11.0, 0.392, 18.0, 0.32, 2.2], "150 to 200": [9.9, 0.358, 14.4, 0.38, 4.2], "200 to 250": [9.0, 0.292, 10.4, 0.39, 5.9], "250 to 300": [7.8, 0.222, 6.5, 0.36, 6.8], "300 to 350": [6.0, 0.196, 4.2, 0.31, 8.8], "350 to 400": [5.9, 0.207, 4.1, 0.26, 8.5], "400 to 450": [6.1, 0.223, 4.2, 0.25, 11.0], "450 to 500": [5.6, 0.234, 3.7, 0.25, 9.2], "500 to 550": [5.6, 0.212, 3.1, 0.23, 9.5], "550 to 600": [5.1, 0.214, 2.6, 0.21, 7.7], "600 to 650": [4.6, 0.2, 2.0, 0.18, 7.0], "650 to 700": [4.2, 0.182, 1.5, 0.16, 4.9], "700 to 750": [3.6, 0.143, 0.9, 0.11, 4.2], "750 to 800": [2.0, 0.108, 0.3, 0.08, 2.8], "800 to 850": [1.1, 0.112, 0.2, 0.06, 3.1], "850 to 900": [0.4, 0.081, 0.0, 0.05, 1.4], "900 to 950": [0.8, 0.024, 0.0, 0.03, 1.1], "950 to 1000": [0.3, 0.015, 0.0, 0.03, 0.3]}}, "dielectric_response": {"method": "Perturbation theory in r²SCAN+rVV10 by our DFT code, on a shifted 2×2×2 mesh, with the ions' part from the harmonic modes at Γ. One soft mode can dominate that part in a cell, so these are medians over every cell.", "known_error": "These weren't themselves checked against measurements. In 356 oxide cells both constants were a median 2% above those of a method in VASP, whose static constant erred by about 25% against measured oxides. That one was 1.6 to 1.8 times too high for five of nine films with much La or Zr, and only 0.4 to 0.6 of the four highest measured constants, those of Nb₂O₅, SrTa₂O₆, LaLuO₃ and a bismuth borate.", "electronic_dielectric_constant": 4.29, "static_dielectric_constant": 16.5, "mean_born_charges_e": {"In": 3.38, "O": -2.08, "Sn": 4.12, "W": 5.55, "Zn": 2.25}}, "run_times": ["r²SCAN+rVV10 relaxation, perturbation theory with a field and Allen–Feldman sums in our DFT code, 6 runs (97 to 102 atoms): 644 to 774 s each on 16 vCPUs (AMD EPYC)."]}